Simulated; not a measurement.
{"material": "amorphous SiO₂/largely crystalline HfO₂ with an oxide layer of 50% In and 50% Ti", "family": "dipole layers between amorphous silica and largely crystalline hafnia", "design": {"dopant": "In", "codopant": "Ti", "share": 50}, "added_cations_1e14_per_cm2": {"In": 3.63, "Ti": 3.63}, "method": "Learned potentials made this structure. NEP89 quenched the two films, and PET-MAD relaxed them, and then, with every mass set to 25 u, melted the middle of the stack at 5000 K, held it at 3200 K for 4.5 ps, cooled it to 1400 K in 9 ps and then to 100 K, and relaxed it. r²SCAN at 500 eV (PAW, Γ point, dipole correction) then relaxed it for up to 12 steps, towards 0.12 eV/Å. Atoms tagged 0 stayed where the potentials put them, and those tagged 2 moved as one body. The undoped stacks' and crystalline oxides' values were calculated beforehand in the DFT code, with the same PAW files. A threshold shift is the vacuum step of a blank, which is the same stack with a layer of HfO₂, less this stack's.", "check_against_measurements": "This method missed its check: for six elements, differences between mean shifts were 0.32 V off, where 0.25 was allowed and predicting no change gives 0.44. That supports a large change's direction, and not its size. The other quantities are unchecked. No measured shift was compared for In. Measured with Ti alone, in other stacks: about +0.25 V for 1 nm of its oxide (Maeng et al., Applied Physics Letters 96, 082905, 2010).", "limits": "There is no silicon channel, gate metal or fixed charge, and the layer was put at the interface by hand. The potentials have no explicit long-range electrostatics. PET-MAD's energies favour large dipoles more than r²SCAN's do, so it probably exaggerates differences between layers. The slab's free faces can set its gap. The melt's height is fixed by an assumed volume for each oxide, which the added thickness mostly repeats.", "note": "This is one small glass. Its step scatters from glass to glass by 0.6 to 1.2 V, depending on the layer, so only the mean of many is a prediction. A state's shares are as the DFT code divides it among the atoms, and another division would give other shares.", "zero_of_the_shifts": "The blank only adds HfO₂ to HfO₂, which should shift nothing, yet its vacuum step lies 0.26 ± 0.05 V from that of the stack with no layer, for an unknown cause. So the zero of these shifts is unsure by about that much, and those from the blank were mostly more negative than the measured ones. This layer's mean shift is negative from the blank and positive from the stack with no layer, so the calculation doesn't show which way it moves a threshold.", "threshold_shift_of_all_cells_V": {"mean": -0.048, "standard_error": 0.059, "cells": 126, "mean_from_the_stack_with_no_layer": 0.223}, "r2SCAN": {"vacuum_step_hafnia_less_silica_eV": -1.624, "slab_gap_eV": 3.127, "highest_filled_state_shares": {"O": 0.94, "Si": 0.01, "Hf": 0.02, "In": 0.02, "Ti": 0.01}, "lowest_empty_state_shares": {"O": 0.19, "Si": 0.0, "Hf": 0.03, "In": 0.02, "Ti": 0.76}, "threshold_shift_V": -0.072, "largest_force_left_eV_per_angstrom": 0.313, "dopants": {"In": {"effective_coordination_number": 4.76, "oxygen_bond_angstrom": 2.115, "share_of_its_oxygens_on_Si": 0.26, "share_of_its_oxygens_on_Hf": 0.63}, "Ti": {"effective_coordination_number": 5.05, "oxygen_bond_angstrom": 1.925, "share_of_its_oxygens_on_Si": 0.05, "share_of_its_oxygens_on_Hf": 0.85}}, "Si_O_Si_bridges": 45, "oxygens_on_one_Si": 6, "O_O_bonds": 0}, "structure_from_the_learned_potentials": {"cell_angstrom": [10.5, 10.5, 29.0], "elements": "O O O O O Si Si O O O O O O O Si O O Si O O O Si Si Si Si O O Si O O O Si O Si O O O O O O O Si O O O Si O Si O O Si Si O O Si O Si O O Si Si O O O Si O Si O O Si O Si O O O O Hf Hf O Hf Hf O O O O O O O O Hf O O Hf Hf O Hf O Hf Hf O O O Hf O Hf Hf O Hf O Hf O O O O Hf O Hf Hf O Hf O Hf O Hf O O O O O O O O O O O O O O O Hf Hf Hf O O In Ti O Ti O O O Ti O O O O Ti In O O In O O O In O", "tags": "0001000011000001111000010111010011111001001001101011111011010011100111102112122122111112222121222111112112221121221212221112111222121122212121121111111111111111111111", "positions_angstrom": [[8.595, 2.858, 5.319], [7.49, 2.323, 7.63], [4.572, 2.184, 7.914], [5.539, 5.658, 11.244], [8.938, 7.068, 8.571], [7.246, 3.088, 6.22], [4.482, 1.883, 6.325], [7.182, 4.684, 6.503], [7.333, 3.813, 11.929], [5.154, 9.64, 9.889], [0.291, 10.341, 7.984], [3.583, 8.041, 5.867], [9.866, 8.601, 6.278], [5.073, 6.066, 6.432], [10.054, 2.414, 5.922], [9.897, 3.548, 11.868], [3.126, 6.12, 12.12], [4.37, 3.057, 9.256], [3.479, 2.145, 10.269], [5.875, 2.416, 5.641], [7.478, 7.368, 6.469], [3.532, 6.531, 6.471], [8.811, 2.454, 8.552], [4.388, 6.793, 11.365], [6.568, 6.095, 7.006], [8.718, 3.694, 9.542], [2.735, 9.697, 10.838], [3.409, 2.589, 11.826], [2.935, 6.519, 7.992], [3.712, 4.555, 9.463], [10.207, 0.818, 5.584], [3.209, 9.513, 6.455], [4.734, 3.372, 12.309], [10.046, 9.983, 11.91], [0.817, 0.5, 11.929], [2.137, 3.626, 12.05], [8.994, 1.138, 9.461], [2.65, 5.409, 5.658], [6.499, 6.269, 8.627], [5.824, 3.321, 9.915], [4.184, 0.282, 6.08], [2.167, 3.931, 6.199], [1.39, 5.519, 10.18], [8.343, 9.506, 8.096], [10.048, 2.59, 7.532], [7.732, 6.779, 9.669], [10.11, 7.93, 18.147], [9.527, 10.202, 8.994], [8.426, 5.816, 10.778], [0.786, 3.398, 5.495], [5.862, 4.068, 11.365], [2.318, 10.412, 12.256], [9.88, 9.417, 10.389], [3.776, 7.474, 10.013], [1.819, 5.239, 11.754], [2.064, 4.099, 7.833], [3.649, 9.071, 9.625], [3.185, 1.241, 12.647], [1.741, 9.798, 5.86], [8.686, 4.208, 11.087], [8.673, 8.107, 7.302], [3.147, 9.31, 8.057], [0.646, 5.585, 12.772], [5.096, 8.059, 12.091], [7.491, 10.386, 13.332], [3.262, 2.797, 5.794], [2.335, 5.307, 8.904], [8.805, 0.321, 12.468], [7.195, 8.107, 10.481], [6.024, 9.045, 11.151], [10.322, 8.902, 13.125], [0.245, 10.005, 6.394], [3.876, 2.774, 23.614], [2.544, 2.851, 19.825], [7.678, 3.141, 16.799], [1.434, 2.773, 23.675], [8.851, 0.994, 19.48], [2.584, 4.522, 23.249], [9.084, 8.022, 21.66], [1.057, 9.75, 18.221], [10.495, 6.272, 22.15], [9.124, 9.778, 23.61], [5.016, 9.799, 20.05], [4.919, 6.375, 19.814], [9.4, 3.437, 15.06], [7.61, 9.771, 19.848], [1.88, 4.01, 14.966], [9.124, 2.777, 23.613], [6.682, 2.775, 23.667], [2.583, 1.022, 23.248], [6.364, 1.025, 21.849], [10.172, 6.22, 20.002], [7.83, 4.524, 23.241], [3.687, 4.518, 19.47], [1.434, 9.771, 23.673], [10.497, 2.774, 22.144], [9.086, 1.031, 21.657], [8.726, 4.516, 19.675], [3.544, 1.058, 19.551], [9.185, 6.689, 14.968], [2.327, 6.921, 14.926], [3.942, 6.138, 16.787], [2.583, 8.021, 23.25], [1.703, 9.556, 16.192], [7.796, 8.065, 15.676], [5.245, 6.275, 22.14], [6.359, 4.525, 21.85], [7.83, 8.024, 23.242], [7.637, 2.789, 19.591], [8.758, 1.56, 15.95], [3.836, 1.025, 21.663], [9.845, 4.412, 18.045], [6.683, 6.275, 23.666], [3.876, 9.777, 23.62], [8.658, 7.956, 19.486], [3.835, 8.028, 21.663], [3.498, 7.958, 19.594], [7.833, 1.025, 23.24], [1.112, 1.024, 21.858], [10.499, 9.772, 22.143], [10.134, 2.724, 20.051], [5.771, 6.508, 17.658], [5.309, 4.413, 18.07], [5.246, 2.774, 22.141], [7.633, 6.171, 19.308], [2.347, 6.182, 19.774], [2.078, 1.021, 18.087], [1.11, 4.525, 21.863], [1.436, 6.272, 23.681], [3.879, 6.275, 23.617], [9.425, 9.672, 15.733], [6.684, 9.775, 23.668], [4.712, 8.443, 18.002], [2.049, 7.882, 18.078], [9.081, 4.53, 21.658], [3.832, 4.528, 21.66], [9.124, 6.274, 23.622], [9.982, 1.245, 17.734], [1.112, 8.019, 21.861], [6.231, 2.594, 18.174], [5.245, 9.775, 22.144], [9.079, 4.989, 16.233], [7.39, 6.011, 16.543], [6.361, 8.025, 21.851], [0.484, 7.146, 14.031], [0.561, 10.047, 14.828], [0.172, 1.307, 14.771], [6.188, 9.841, 18.552], [7.297, 8.363, 17.827], [5.738, 7.837, 15.789], [7.428, 0.944, 14.573], [0.894, 6.401, 18.479], [2.201, 9.596, 13.642], [10.206, 9.92, 19.868], [5.002, 2.728, 19.98], [7.45, 0.743, 17.83], [2.288, 5.309, 16.065], [3.626, 8.171, 15.973], [4.993, 0.922, 18.066], [6.394, 10.3, 12.106], [0.41, 3.231, 13.615], [7.505, 8.895, 13.936], [2.174, 4.511, 17.893], [0.564, 5.927, 16.586], [0.961, 2.792, 18.384], [2.448, 9.734, 19.746]]}, "structure_after_r2SCAN": {"cell_angstrom": [10.5, 10.5, 29.0], "elements": "O O O O O Si Si O O O O O O O Si O O Si O O O Si Si Si Si O O Si O O O Si O Si O O O O O O O Si O O O Si O Si O O Si Si O O Si O Si O O Si Si O O O Si O Si O O Si O Si O O O O Hf Hf O Hf Hf O O O O O O O O Hf O O Hf Hf O Hf O Hf Hf O O O Hf O Hf Hf O Hf O Hf O O O O Hf O Hf Hf O Hf O Hf O Hf O O O O O O O O O O O O O O O Hf Hf Hf O O In Ti O Ti O O O Ti O O O O Ti In O O In O O O In O", "tags": "0001000011000001111000010111010011111001001001101011111011010011100111102112122122111112222121222111112112221121221212221112111222121122212121121111111111111111111111", "positions_angstrom": [[8.595, 2.858, 5.319], [7.49, 2.323, 7.63], [4.572, 2.184, 7.914], [5.518, 5.719, 11.236], [8.938, 7.068, 8.571], [7.246, 3.088, 6.22], [4.482, 1.883, 6.325], [7.182, 4.684, 6.503], [7.312, 3.866, 11.918], [5.202, 9.539, 9.666], [0.291, 10.341, 7.984], [3.583, 8.041, 5.867], [9.866, 8.601, 6.278], [5.073, 6.066, 6.432], [10.054, 2.414, 5.922], [9.862, 3.471, 11.733], [3.111, 6.166, 12.132], [4.371, 3.065, 9.255], [3.49, 2.172, 10.287], [5.875, 2.416, 5.641], [7.478, 7.368, 6.469], [3.532, 6.531, 6.471], [8.811, 2.454, 8.552], [4.361, 6.851, 11.357], [6.568, 6.095, 7.006], [8.656, 3.728, 9.485], [2.813, 9.872, 10.734], [3.387, 2.661, 11.83], [2.935, 6.519, 7.992], [3.706, 4.563, 9.464], [10.207, 0.818, 5.584], [3.209, 9.513, 6.455], [4.716, 3.443, 12.31], [10.087, 9.997, 11.873], [0.914, 0.391, 12.125], [2.118, 3.695, 12.013], [9.004, 1.14, 9.47], [2.65, 5.409, 5.658], [6.499, 6.269, 8.627], [5.818, 3.361, 9.916], [4.184, 0.282, 6.08], [2.167, 3.931, 6.199], [1.388, 5.571, 10.162], [8.343, 9.506, 8.096], [10.048, 2.59, 7.532], [7.738, 6.77, 9.651], [9.484, 8.072, 17.646], [9.527, 10.202, 8.994], [8.429, 5.828, 10.771], [0.786, 3.398, 5.495], [5.838, 4.127, 11.356], [2.503, 10.406, 12.248], [9.951, 9.428, 10.374], [3.668, 7.507, 10.039], [1.792, 5.303, 11.743], [2.064, 4.099, 7.833], [3.652, 9.084, 9.581], [3.188, 1.325, 12.68], [1.741, 9.798, 5.86], [8.65, 4.211, 11.034], [8.673, 8.107, 7.302], [3.147, 9.31, 8.057], [0.523, 5.597, 12.663], [5.133, 8.149, 11.973], [7.336, 10.604, 13.029], [3.262, 2.797, 5.794], [2.335, 5.307, 8.904], [8.853, 0.362, 12.431], [7.273, 8.127, 10.437], [6.06, 9.073, 10.967], [10.253, 8.924, 13.12], [0.245, 10.005, 6.394], [3.294, 3.044, 23.196], [1.995, 3.104, 19.394], [7.171, 3.478, 16.442], [0.852, 3.043, 23.257], [8.262, 1.275, 19.09], [2.002, 4.793, 22.831], [8.502, 8.292, 21.242], [0.498, 9.965, 17.825], [9.913, 6.542, 21.732], [8.543, 10.048, 23.193], [4.426, 10.09, 19.64], [4.356, 6.643, 19.445], [9.037, 3.671, 14.77], [7.022, 10.059, 19.449], [1.736, 4.005, 14.856], [8.542, 3.047, 23.195], [6.101, 3.045, 23.25], [2.001, 1.292, 22.83], [5.782, 1.295, 21.432], [9.613, 6.514, 19.614], [7.248, 4.794, 22.824], [3.128, 4.797, 19.084], [0.852, 10.041, 23.255], [9.915, 3.044, 21.726], [8.504, 1.301, 21.239], [8.138, 4.815, 19.277], [2.978, 1.305, 19.126], [8.579, 6.85, 14.582], [2.002, 6.968, 14.573], [3.44, 6.388, 16.571], [2.001, 8.291, 22.832], [1.054, 9.692, 15.783], [7.277, 8.229, 15.395], [4.663, 6.545, 21.722], [5.778, 4.795, 21.433], [7.248, 8.294, 22.824], [7.074, 3.073, 19.19], [8.254, 1.89, 15.643], [3.254, 1.295, 21.245], [9.358, 4.823, 17.705], [6.102, 6.545, 23.248], [3.295, 10.047, 23.202], [8.121, 8.246, 19.071], [3.253, 8.299, 21.246], [2.931, 8.22, 19.158], [7.251, 1.295, 22.822], [0.53, 1.294, 21.441], [9.917, 10.042, 21.726], [9.567, 3.011, 19.647], [5.254, 6.775, 17.365], [4.8, 4.675, 17.734], [4.664, 3.044, 21.724], [7.051, 6.467, 18.985], [1.786, 6.441, 19.418], [1.501, 1.245, 17.666], [0.528, 4.795, 21.445], [0.854, 6.542, 23.263], [3.297, 6.545, 23.199], [8.796, 10.017, 15.611], [6.102, 10.045, 23.25], [4.207, 8.717, 17.604], [1.425, 8.107, 17.739], [8.499, 4.8, 21.24], [3.25, 4.799, 21.242], [8.543, 6.544, 23.204], [9.415, 1.584, 17.402], [0.53, 8.289, 21.444], [5.662, 2.864, 17.785], [4.663, 10.046, 21.727], [8.532, 5.209, 15.873], [6.876, 6.249, 16.286], [5.779, 8.296, 21.434], [0.042, 7.066, 13.978], [-0.204, 10.242, 14.65], [-0.286, 1.536, 14.655], [5.605, 10.114, 18.155], [6.752, 8.636, 17.455], [5.284, 8.005, 15.374], [7.1, 1.263, 14.122], [0.328, 6.588, 18.094], [2.738, 9.38, 13.428], [9.599, 10.119, 19.406], [4.442, 2.967, 19.568], [6.891, 1.049, 17.431], [1.936, 5.499, 15.782], [3.28, 8.44, 15.168], [4.426, 1.187, 17.647], [6.423, 10.482, 11.688], [0.251, 3.338, 13.539], [7.214, 9.143, 13.673], [1.55, 4.834, 17.601], [0.085, 6.108, 16.015], [0.407, 3.048, 17.989], [1.878, 9.987, 19.341]]}, "run_times": ["melt and quench of 2 cells with the learned potential PET-MAD, 64 runs (166 atoms): 2,006 to 6,057 s each on 4 vCPUs (AMD EPYC, Intel Xeon).", "r²SCAN relaxation, 127 runs (166 atoms): 87 to 971 s each on 16 vCPUs (AMD EPYC, Intel Xeon).", "HSE06 single point, 4 runs (166 atoms): 554 to 1,938 s each on 16 vCPUs (AMD EPYC, Intel Xeon)."]}